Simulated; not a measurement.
{"material": "VNi₂Ga on 4H-SiC(000-1)", "family": "contacts to silicon carbide", "design": {"semiconductor": "4H-SiC", "face": "(000-1)", "contact": "VNi2Ga"}, "name": "VNi₂Ga on 4H-SiC(000-1)", "semiconductor": "4H-SiC", "semiconductor_face": "(000-1)", "contact": "VNi2Ga", "contact_structure": "relaxed from COD 1522462", "contact_space_group": "Fm-3m", "spin": "none, so any magnetic order is left out", "terminating_element": null, "segregated_element": null, "method": "Periodic cells of alternating semiconductor and contact, each with two interfaces and its own orientation of the contact, which takes the strain. The learned potential PET-MAD chose each cell's endings and arrangement. Our DFT code then relaxed all but the semiconductor's middle in r²SCAN (PAW, 480 eV). A barrier joins r²SCAN's Fermi level to the bulk's HSE06 band edges through the electrostatic potential in that middle, with spin–orbit coupling in the valence edge. It is the named face's, and the interface energy is the mean of that face's and the opposite one's. The interface energy is against the bulk semiconductor and the strained contact, whose strain energy is the learned potential's, at the chemical potentials given, and against the pure element for any added atoms. A relaxation has settled once its forces are under 0.12 eV/Å and the next step promises under 0.03 eV, or once they are under 0.35 eV/Å and two steps have gained under 0.03 eV.", "check_against_measurements": {"summary": "This method failed its comparison with measurements on such contacts. Against 8 published barriers of cleanly laid or reacted contacts on bare 6H-SiC, it was 0.39 eV off (root mean square), and 0.18 eV too high on average. Seven more, on oxygen-covered 3C-SiC, were 0.71 eV too low. Over all 15, the difference between two contacts was 0.51 eV off, which is worse than the 0.41 eV of predicting none, and had the right sign in only 12 of 23 pairs that differ by 0.2 eV or more. Most compounds, and interface energies, are unchecked. The calculated gaps are 0.11 to 0.14 eV under the measured ones in Hara's thesis (Kyoto University). So these values are this method's, and aren't known to be a real contact's.", "properties": {}}, "notes": ["with one cell, the barrier is that of the arrangement found, and another search could give a different one", "on this polar face the barrier is rough, as the potential's slope in the semiconductor's middle is followed in a straight line to the face", "every interface is clean and at 0 K; the search lets the outer 3 to 4 Å of each crystal mix, which for a reactive metal can take up most or all of the contact, as that may be only 11 Å thick", "the search is short and can miss the lowest arrangement, and the barriers have no image lowering or band bending", "the k-mesh is shifted to leave out the zone's centre, so states at a band's very edge aren't sampled; a negative barrier means that the Fermi level lies in the band, and its size is rough", "VASP supplied the band edges' small steps from the k-mesh to the true extrema, and the spin–orbit shift", "the search could add or remove outer atoms, so the element that meets the contact needn't be the one that usually ends this face"], "electron_barrier_eV": 1.41, "hole_barrier_eV": 1.73, "hse06_band_gap_eV": 3.14, "interface_energy_J_per_m2": 1.58, "values_are": "means over the cells", "cells_without_a_result": 0, "barrier_standard_error_eV": 0.27, "barrier_standard_error_is": "from the 0.27 eV by which such a contact's cells usually scatter", "chemical_potentials_against_the_elements_eV": {"Si": -0.36, "C": -0.36, "V": -0.41, "Ni": -0.2, "Ga": -0.41}, "cells": [{"contact_face": "(111)", "contact_strains_percent": [0.2, 0.2], "area_angstrom2": 57.4, "formula": "C56Ga16Ni36Si63V16", "electron_barrier_eV": 1.41, "hole_barrier_eV": 1.73, "interface_energy_J_per_m2": 1.58, "rough_electron_barrier_at_the_opposite_face_eV": 0.83, "k_mesh": [4, 4, 1], "largest_force_eV_per_angstrom": 0.048, "relaxation_settled": true, "thickest_mixed_layer_angstrom": 0.0, "contact_atoms": 68, "contact_atoms_over_3.6_angstrom_from_the_semiconductors": 45, "structure_from_the_learned_potential": {"lattice_angstrom": [[6.152, 5.327, 0.0], [-7.689, 2.664, 0.0], [0.744, 1.331, 36.174]], "species": ["V", "V", "V", "V", "Ni", "Ni", "Ni", "Ni", "Ga", "Ga", "Ga", "Ga", "Ni", "Ni", "Ni", "Ni", "Ni", "Si", "Si", "Si", "Si", "Si", "Si", "Si", "C", "C", "C", "C", "C", "C", "C", "Si", "Si", "Si", "Si", "Si", "Si", "Si", "C", "C", "C", "C", "C", "C", "C", "Si", "Si", "Si", "Si", "Si", "Si", "Si", "C", "C", "C", "C", "C", "C", "C", "Si", "Si", "Si", "Si", "Si", "Si", "Si", "C", "C", "C", "C", "C", "C", "C", "Si", "Si", "Si", "Si", "Si", "Si", "Si", "C", "C", "C", "C", "C", "C", "C", "Si", "Si", "Si", "Si", "Si", "Si", "Si", "C", "C", "C", "C", "C", "C", "C", "Si", "Si", "Si", "Si", "Si", "Si", "Si", "C", "C", "C", "C", "C", "C", "C", "Si", "Si", "Si", "Si", "Si", "Si", "Si", "C", "C", "C", "C", "C", "C", "C", "Si", "Si", "Si", "Si", "Si", "Si", "Si", "Ni", "Ni", "Ni", "V", "V", "V", "V", "Ni", "Ni", "Ni", "Ni", "Ga", "Ga", "Ga", "Ga", "Ni", "Ni", "Ni", "Ni", "V", "V", "V", "V", "Ni", "Ni", "Ni", "Ni", "Ga", "Ga", "Ga", "Ga", "Ni", "Ni", "Ni", "Ni", "V", "V", "V", "V", "Ni", "Ni", "Ni", "Ni", "Ga", "Ga", "Ga", "Ga", "Ni", "Ni", "Ni", "Ni"], "cartesian_positions_angstrom": [[-3.072, 5.301, -14.778], [-2.296, 1.299, -14.58], [0.719, 3.977, -14.565], [-6.145, 2.684, -14.58], [1.528, 6.205, -14.139], [5.394, 4.875, -13.687], [2.28, 2.25, -13.66], [-1.559, 3.499, -13.606], [-0.001, 1.757, -13.082], [-3.846, 3.035, -12.971], [-0.724, 5.813, -12.968], [2.996, 4.461, -12.943], [-3.084, 5.33, -12.605], [-2.092, 1.222, -12.096], [0.554, 3.852, -12.079], [-6.168, 2.904, -12.088], [1.534, 6.214, -11.772], [-1.569, 2.695, -10.446], [1.579, 2.684, -10.431], [-1.543, 7.955, -10.434], [-3.077, 5.333, -10.406], [3.06, 5.299, -10.334], [-0.02, 5.362, -10.335], [-4.577, 2.668, -10.337], [-0.017, 3.549, -9.83], [-1.525, 0.883, -9.832], [-6.148, 3.572, -9.829], [-3.065, 3.562, -9.74], [-1.55, 6.224, -9.734], [3.077, 3.544, -9.73], [1.537, 6.219, -9.68], [0.004, 3.556, -7.889], [-1.541, 0.894, -7.89], [-6.151, 3.55, -7.888], [-3.068, 3.553, -7.859], [-1.54, 6.224, -7.856], [3.072, 3.549, -7.854], [1.538, 6.217, -7.819], [0.0, 1.778, -7.289], [-1.531, 4.441, -7.26], [-4.617, 4.435, -7.259], [4.61, 4.449, -7.258], [-3.066, 1.776, -7.249], [-0.002, 7.114, -7.248], [1.531, 4.435, -7.247], [0.0, 1.778, -5.361], [1.535, 4.437, -5.345], [-4.615, 4.438, -5.352], [4.613, 4.446, -5.352], [-3.07, 1.777, -5.346], [-1.534, 4.441, -5.352], [-0.002, 7.11, -5.346], [-6.154, 3.556, -4.726], [3.076, 3.552, -4.728], [-3.074, 3.554, -4.728], [-1.539, 6.217, -4.728], [-1.534, 0.891, -4.726], [-0.001, 3.549, -4.726], [1.538, 6.217, -4.727], [-6.152, 3.552, -2.832], [3.076, 3.552, -2.832], [-3.076, 3.552, -2.832], [-1.538, 6.215, -2.832], [-1.538, 0.888, -2.832], [0.0, 3.552, -2.832], [1.538, 6.215, -2.832], [-4.614, 2.664, -2.209], [-3.076, 5.327, -2.209], [-1.538, 2.664, -2.209], [0.0, 5.327, -2.209], [0.0, 0.0, -2.209], [1.538, 2.664, -2.209], [3.076, 5.327, -2.209], [-4.614, 2.664, -0.315], [-3.076, 5.327, -0.315], [-1.538, 2.664, -0.315], [0.0, 5.327, -0.315], [0.0, 0.0, -0.315], [1.538, 2.664, -0.315], [3.076, 5.327, -0.315], [-6.152, 3.552, 0.315], [3.076, 3.552, 0.315], [-3.076, 3.552, 0.315], [-1.538, 6.215, 0.315], [-1.538, 0.888, 0.315], [0.0, 3.552, 0.315], [1.538, 6.215, 0.315], [-6.152, 3.552, 2.203], [3.076, 3.552, 2.203], [-3.076, 3.552, 2.203], [-1.538, 6.215, 2.203], [-1.538, 0.888, 2.203], [0.0, 3.552, 2.203], [1.538, 6.215, 2.203], [0.0, 1.776, 2.826], [1.538, 4.44, 2.826], [-4.614, 4.44, 2.826], [4.614, 4.44, 2.826], [-3.076, 1.776, 2.826], [-1.538, 4.44, 2.826], [0.0, 7.103, 2.826], [0.014, 1.775, 4.724], [1.537, 4.453, 4.708], [-4.625, 4.432, 4.705], [4.625, 4.432, 4.707], [-3.085, 1.763, 4.725], [-1.544, 4.453, 4.725], [-0.001, 7.103, 4.757], [-6.14, 3.55, 5.41], [3.075, 3.548, 5.29], [-3.093, 3.547, 5.321], [-1.542, 6.226, 5.415], [-1.526, 0.874, 5.321], [0.005, 3.569, 5.324], [1.527, 6.207, 5.414], [3.072, 3.547, 7.137], [-3.108, 3.541, 7.186], [-1.513, 0.862, 7.185], [0.006, 3.583, 7.19], [-6.117, 3.559, 7.344], [1.524, 6.183, 7.35], [-1.562, 6.238, 7.352], [-1.537, 2.664, 7.663], [3.125, 5.286, 7.806], [-3.137, 5.296, 7.824], [1.54, 2.725, 7.826], [-4.553, 2.626, 7.983], [0.008, 0.071, 7.976], [-0.067, 5.29, 7.99], [-1.567, 2.603, 9.441], [3.288, 4.945, 9.657], [-3.517, 5.308, 9.687], [1.742, 3.056, 9.687], [-4.201, 2.465, 9.95], [-0.002, 0.469, 9.94], [-0.391, 5.076, 9.965], [-0.025, 2.895, 10.966], [-2.451, 3.902, 10.964], [-0.008, 7.107, 11.005], [-2.124, 1.242, 11.174], [-5.34, 4.158, 11.469], [-2.518, 6.685, 11.462], [1.658, 5.22, 11.486], [-0.73, 5.003, 12.463], [-3.986, 2.262, 12.438], [3.07, 3.56, 12.515], [0.074, 0.798, 12.476], [-3.1, 4.467, 13.271], [0.78, 3.085, 13.254], [0.008, 7.082, 13.38], [3.774, 5.676, 13.464], [-5.403, 3.953, 14.068], [-1.581, 2.605, 13.242], [-2.261, 6.634, 14.041], [1.433, 5.262, 14.13], [-0.076, 0.957, 14.892], [-3.757, 2.226, 14.85], [3.065, 3.518, 14.948], [-0.839, 4.77, 14.895], [-3.132, 4.4, 15.779], [0.781, 3.114, 15.724], [0.015, 7.079, 15.77], [3.818, 5.74, 15.883], [-5.434, 3.978, 16.571], [-1.526, 2.654, 16.531], [-2.296, 6.623, 16.515], [1.504, 5.303, 16.605], [-0.038, 0.831, 17.426], [-3.855, 2.217, 17.251], [3.085, 3.544, 17.426], [-0.797, 4.874, 17.464], [3.821, 5.762, 18.272], [-0.012, 7.081, 18.231], [0.747, 3.079, 18.192], [-3.101, 4.414, 18.228], [-5.461, 4.001, 19.088], [-1.498, 2.698, 19.059], [-2.321, 6.631, 18.952], [1.506, 5.229, 19.113], [-0.063, 0.862, 19.937], [-3.859, 2.191, 19.697], [3.073, 3.507, 19.944], [-0.787, 4.89, 19.973], [3.733, 5.761, 20.748], [0.042, 7.156, 20.694], [0.743, 3.079, 20.616], [-3.092, 4.331, 20.699]]}, "structure_relaxed_in_r2scan": {"lattice_angstrom": [[6.152, 5.327, 0.0], [-7.689, 2.664, 0.0], [0.795, 1.39, 36.166]], "species": ["V", "V", "V", "V", "Ni", "Ni", "Ni", "Ni", "Ga", "Ga", "Ga", "Ga", "Ni", "Ni", "Ni", "Ni", "Ni", "Si", "Si", "Si", "Si", "Si", "Si", "Si", "C", "C", "C", "C", "C", "C", "C", "Si", "Si", "Si", "Si", "Si", "Si", "Si", "C", "C", "C", "C", "C", "C", "C", "Si", "Si", "Si", "Si", "Si", "Si", "Si", "C", "C", "C", "C", "C", "C", "C", "Si", "Si", "Si", "Si", "Si", "Si", "Si", "C", "C", "C", "C", "C", "C", "C", "Si", "Si", "Si", "Si", "Si", "Si", "Si", "C", "C", "C", "C", "C", "C", "C", "Si", "Si", "Si", "Si", "Si", "Si", "Si", "C", "C", "C", "C", "C", "C", "C", "Si", "Si", "Si", "Si", "Si", "Si", "Si", "C", "C", "C", "C", "C", "C", "C", "Si", "Si", "Si", "Si", "Si", "Si", "Si", "C", "C", "C", "C", "C", "C", "C", "Si", "Si", "Si", "Si", "Si", "Si", "Si", "Ni", "Ni", "Ni", "V", "V", "V", "V", "Ni", "Ni", "Ni", "Ni", "Ga", "Ga", "Ga", "Ga", "Ni", "Ni", "Ni", "Ni", "V", "V", "V", "V", "Ni", "Ni", "Ni", "Ni", "Ga", "Ga", "Ga", "Ga", "Ni", "Ni", "Ni", "Ni", "V", "V", "V", "V", "Ni", "Ni", "Ni", "Ni", "Ga", "Ga", "Ga", "Ga", "Ni", "Ni", "Ni", "Ni"], "cartesian_positions_angstrom": [[-3.092, 5.24, -14.784], [-2.332, 1.3, -14.527], [0.701, 3.958, -14.534], [-6.159, 2.632, -14.565], [1.505, 6.173, -14.132], [5.39, 4.841, -13.742], [2.269, 2.269, -13.675], [-1.586, 3.45, -13.482], [0.006, 1.732, -13.1], [-3.892, 3.038, -13.023], [-0.746, 5.772, -12.975], [3.001, 4.46, -12.947], [-3.108, 5.317, -12.607], [-2.054, 1.187, -12.064], [0.564, 3.828, -12.07], [-6.187, 2.883, -12.096], [1.54, 6.214, -11.754], [-1.574, 2.701, -10.459], [1.583, 2.704, -10.42], [-1.525, 7.955, -10.428], [-3.076, 5.343, -10.431], [3.064, 5.292, -10.332], [-0.026, 5.367, -10.341], [-4.568, 2.679, -10.349], [-0.022, 3.555, -9.82], [-1.515, 0.882, -9.831], [-6.136, 3.586, -9.824], [-3.06, 3.567, -9.737], [-1.548, 6.23, -9.725], [3.08, 3.548, -9.712], [1.541, 6.224, -9.691], [0.002, 3.561, -7.892], [-1.538, 0.894, -7.896], [-6.145, 3.556, -7.89], [-3.065, 3.556, -7.866], [-1.539, 6.227, -7.858], [3.075, 3.552, -7.851], [1.54, 6.221, -7.834], [0.002, 1.781, -7.283], [-1.529, 4.446, -7.25], [-4.612, 4.437, -7.248], [4.612, 4.453, -7.248], [-3.064, 1.777, -7.247], [0.002, 7.119, -7.244], [1.531, 4.44, -7.241], [0.001, 1.779, -5.363], [1.533, 4.44, -5.348], [-4.614, 4.439, -5.351], [4.614, 4.447, -5.351], [-3.069, 1.776, -5.35], [-1.534, 4.442, -5.352], [0.001, 7.112, -5.349], [-6.153, 3.557, -4.724], [3.076, 3.554, -4.726], [-3.074, 3.553, -4.725], [-1.537, 6.218, -4.725], [-1.533, 0.892, -4.724], [-0.001, 3.55, -4.724], [1.539, 6.218, -4.724], [-6.152, 3.552, -2.832], [3.076, 3.552, -2.832], [-3.076, 3.552, -2.832], [-1.538, 6.215, -2.832], [-1.538, 0.888, -2.832], [0.0, 3.552, -2.832], [1.538, 6.215, -2.832], [-4.614, 2.664, -2.209], [-3.076, 5.327, -2.209], [-1.538, 2.664, -2.209], [0.0, 5.327, -2.209], [0.0, 0.0, -2.209], [1.538, 2.664, -2.209], [3.076, 5.327, -2.209], [-4.614, 2.664, -0.315], [-3.076, 5.327, -0.315], [-1.538, 2.664, -0.315], [0.0, 5.327, -0.315], [0.0, 0.0, -0.315], [1.538, 2.664, -0.315], [3.076, 5.327, -0.315], [-6.152, 3.552, 0.315], [3.076, 3.552, 0.315], [-3.076, 3.552, 0.315], [-1.538, 6.215, 0.315], [-1.538, 0.888, 0.315], [0.0, 3.552, 0.315], [1.538, 6.215, 0.315], [-6.152, 3.552, 2.203], [3.076, 3.552, 2.203], [-3.076, 3.552, 2.203], [-1.538, 6.215, 2.203], [-1.538, 0.888, 2.203], [0.0, 3.552, 2.203], [1.538, 6.215, 2.203], [0.0, 1.776, 2.826], [1.538, 4.44, 2.826], [-4.614, 4.44, 2.826], [4.614, 4.44, 2.826], [-3.076, 1.776, 2.826], [-1.538, 4.44, 2.826], [0.0, 7.103, 2.826], [0.013, 1.776, 4.728], [1.535, 4.45, 4.71], [-4.622, 4.43, 4.706], [4.625, 4.434, 4.708], [-3.084, 1.764, 4.728], [-1.544, 4.451, 4.729], [-0.001, 7.104, 4.757], [-6.138, 3.551, 5.404], [3.075, 3.548, 5.28], [-3.091, 3.546, 5.321], [-1.543, 6.226, 5.409], [-1.526, 0.875, 5.316], [0.003, 3.567, 5.327], [1.528, 6.205, 5.408], [3.074, 3.548, 7.126], [-3.101, 3.539, 7.19], [-1.514, 0.87, 7.184], [0.0, 3.58, 7.201], [-6.117, 3.562, 7.343], [1.527, 6.183, 7.35], [-1.56, 6.237, 7.351], [-1.539, 2.661, 7.678], [3.129, 5.282, 7.797], [-3.14, 5.299, 7.817], [1.546, 2.73, 7.82], [-4.551, 2.628, 7.98], [0.006, 0.076, 7.969], [-0.069, 5.289, 7.992], [-1.58, 2.573, 9.46], [3.325, 4.948, 9.642], [-3.533, 5.295, 9.673], [1.75, 3.09, 9.673], [-4.218, 2.492, 9.951], [-0.019, 0.452, 9.927], [-0.372, 5.064, 9.969], [0.007, 2.85, 10.939], [-2.434, 3.932, 10.94], [-0.028, 7.105, 10.999], [-2.141, 1.209, 11.192], [-5.358, 4.156, 11.461], [-2.547, 6.705, 11.45], [1.68, 5.234, 11.462], [-0.743, 5.023, 12.486], [-4.002, 2.265, 12.441], [3.039, 3.567, 12.589], [0.068, 0.793, 12.482], [-3.106, 4.474, 13.258], [0.744, 3.098, 13.244], [-0.007, 7.094, 13.39], [3.765, 5.682, 13.492], [-5.413, 3.985, 14.067], [-1.608, 2.601, 13.29], [-2.295, 6.646, 14.041], [1.434, 5.269, 14.11], [-0.085, 0.953, 14.872], [-3.767, 2.232, 14.836], [3.04, 3.514, 14.975], [-0.845, 4.776, 14.884], [-3.164, 4.4, 15.756], [0.749, 3.093, 15.719], [0.023, 7.063, 15.772], [3.815, 5.72, 15.904], [-5.443, 3.976, 16.573], [-1.538, 2.656, 16.548], [-2.28, 6.612, 16.499], [1.5, 5.291, 16.597], [-0.02, 0.829, 17.423], [-3.867, 2.212, 17.251], [3.111, 3.556, 17.441], [-0.771, 4.881, 17.512], [3.836, 5.771, 18.28], [-0.007, 7.083, 18.242], [0.755, 3.084, 18.213], [-3.085, 4.402, 18.21], [-5.446, 4.004, 19.086], [-1.488, 2.72, 19.084], [-2.326, 6.612, 18.921], [1.518, 5.23, 19.104], [-0.056, 0.873, 19.923], [-3.845, 2.187, 19.696], [3.09, 3.522, 19.947], [-0.748, 4.901, 20.021], [3.764, 5.782, 20.755], [0.063, 7.193, 20.692], [0.784, 3.068, 20.625], [-3.075, 4.338, 20.624]]}}], "notes_on_the_results": {"notes": ["the chemical potentials given are in the middle of the range that the two crystals allow; the search could add or remove atoms at those, as if from a reservoir, and the interface energy includes what that gained; had the two crystals been their only source, with pure elements left over, the same cells would give about 2.2 J/m², or less if those elements reacted in turn"]}, "run_times": ["structure search with the learned potential PET-MAD (187 atoms): 1,073 s on 16 vCPUs (AMD EPYC).", "r²SCAN relaxation in our DFT code (187 atoms): 146 s on 16 vCPUs (AMD EPYC).", "r²SCAN single point in our DFT code (187 atoms): 2,009 s on 16 vCPUs (AMD EPYC)."]}